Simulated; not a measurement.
{"formula": "Sr4SnP", "space_group": "P4/mmm", "property": "relaxed structure and formation energy", "method": {"name": "r²SCAN", "program": "dft", "known_error": "On alloys and other crystals with few anions or none in our tests, it missed measured formation enthalpies by 0.05 eV per atom and volumes by 1.5% on average. Its competing phases and elements may have used any of our builds. Put on one zero, their energies agreed within 0.13 meV per atom in nine of ten, but about one magnetic run in fifty ended in another state."}, "notes": ["A learned potential took the relaxation's first steps, and DFT finished it. No distortion of lower symmetry was looked for, except any that an order of spins or orbitals brings, so the crystal may be unstable against one.", "The states at the Fermi level are averaged over about 0.1 eV.", "Our list of phases has no other structure of this formula, so none was compared.", "r²SCAN puts grey tin, the reference for Sn, about 0.1 eV per atom too far below white tin, the metal (against the real difference in Mehl et al., arXiv:2010.07168). So a metal's formation energy can be about 0.1 eV too high for each Sn atom, as our fit to measured intermetallics also finds, with a wide scatter. That changes its energy above the hull only where elemental Sn is a competing phase."], "values": {"formation_energy_eV_per_atom": -0.855, "energy_above_hull_meV_per_atom": 54, "cohesive_energy_eV_per_atom": 3.16, "band_gap_eV": 0.0, "states_at_fermi_level_per_eV_per_atom": 0.19, "unenhanced_sommerfeld_coefficient_mJ_per_K2_per_mol_of_atoms": 0.45, "density_g_per_cm3": 3.73, "volume_Å3_per_atom": 37.1, "magnetic_order": "antiferromagnetic", "kind_of_order_is_decided_in_this_method": true, "net_moment_μB_per_formula_unit": 0.0, "formation_energy_with_spin_orbit_eV_per_atom": -0.856, "band_gap_with_spin_orbit_eV": 0.0, "states_at_fermi_level_with_spin_orbit_per_eV_per_atom": 0.19, "dimensions_of_bonding": 3, "is_polar": false, "nearest_neighbours_Å": {"Sr–P": 3.24, "Sr–Sn": 3.38}, "neighbours": {"Sr": "2 P at 3.24 Å and 2 Sn at 3.38 Å", "Sn": "8 Sr at 3.38 Å [cube]", "P": "8 Sr at 3.24 Å [PSr₈ cube]"}, "shortest_distances_of_other_pairs_Å": {"Sr–Sr": 3.59}, "lowest_mixture_of_other_formulas": [{"formula": "Sr2Sn", "space_group": "Pnma", "share_of_atoms": 0.5, "formation_energy_eV_per_atom": -0.753, "structure_is_from": "the Materials Project"}, {"formula": "Sr5P3", "space_group": "P6_3/mcm", "share_of_atoms": 0.444, "formation_energy_eV_per_atom": -1.198, "structure_is_by_analogy": true}, {"formula": "Sr", "share_of_atoms": 0.056}], "energy_above_that_mixture_meV_per_atom": 54}, "structure": {"cell": {"a": 5.389, "c": 7.665}, "sites": [["Sr", "4i", 0, 0.5, 0.2656], ["Sn", "1a", 0, 0, 0], ["P", "1d", 0.5, 0.5, 0.5]], "relaxed_in": "r²SCAN", "before_relaxation": {"source": "a calculated one from the Alexandria database", "space_group": "P4/mmm", "cell": {"a": 5.411, "c": 7.664}, "sites": [["Sr", "4i", 0, 0.5, 0.2639], ["Sn", "1a", 0, 0, 0], ["P", "1d", 0.5, 0.5, 0.5]]}}, "notes_on_the_results": {"notes": ["The values with spin–orbit coupling rest on a further run, with no atom moved and the spins started along c. All the others leave it out. The coupling's change in the states at the Fermi level is only rough, above all near a band's edge, since its tetrahedra aren't corrected for the bands' curvature.", "The hull is built from a list of measured and predicted phases of these elements, in the same method. Most of those were relaxed by a learned potential and then loosely by DFT, which in a few left the potential's cell as it was. Unlike the crystal, the competing phases and elements weren't searched for opposed orders of spins that no one atom holds, which could lower some of them.", "The formation energy is relative to fcc Sr (ferromagnetic in r²SCAN, unlike the real metal; the moments lower that metal by about 8 meV per Sr atom), grey Sn and black P (measured enthalpies usually start from red P or else from white P, which lies higher).", "Each spin is spread over several atoms or lies between them. The spin density's absolute value adds up to 0.59 μB per formula unit, and the moments within atomic spheres, without their signs, to 0.04. The state that counts as parallel spins has a net moment of 0.69 μB per formula unit. DFT often gives a metal weak moments that the real one lacks, so this one's may not be real.", "It has no gap, as the valence and conduction bands overlap, by at least 0.47 eV.", "With spin–orbit coupling it has no gap, as the valence and conduction bands overlap by at least 0.47 eV. Without it there is none, as they overlap by at least 0.47 eV. The two overlaps come from different k-points, so a change in them needn't all be the coupling's."]}, "run_times": {"relaxation_and_ground_state": ["The learned potential PET-MAD, first guess at the structure, which DFT may not use (6 atoms): 15 s on 4 vCPUs (AMD EPYC).", "r²SCAN single point, 10 runs: from 7 s (6 atoms, 36 k-points, spin-polarised) to 22 s (12 atoms, 100 k-points, spin-polarised, light settings) on 4 vCPUs (AMD EPYC), summing to 2.3 min.", "r²SCAN relaxation, 3 runs (6 atoms): from 11 s (392 k-points, 5 steps) to 12 s (392 k-points, spin-polarised, 3 steps) on 16 vCPUs (AMD EPYC), summing to 35 s.", "r²SCAN single point, 14 runs (spin-polarised): from 16 s (6 atoms, 64 k-points, light settings) to 73 s (12 atoms, 250 k-points) on 4 vCPUs (Intel Xeon), summing to 7.4 min.", "r²SCAN relaxation (12 atoms, 96 k-points, spin-polarised, 5 steps): 76 s on 4 vCPUs (Intel Xeon).", "r²SCAN relaxation (12 atoms, 250 k-points, spin-polarised, 2 steps): 35 s on 16 vCPUs (Intel Xeon).", "r²SCAN single point with band energies, 2 runs (12 atoms, 250 k-points, spin-polarised): 91 s (bands at 8 k-points) and 4.0 min (bands at 88 k-points) on 4 vCPUs (Intel Xeon).", "r²SCAN single point with density of states (12 atoms, 54 k-points, 432-point k-mesh for the density of states, spin-polarised): 40 s on 4 vCPUs (AMD EPYC).", "r²SCAN+SOC single point with density of states (12 atoms, 54 k-points, 432-point k-mesh for the density of states): 6.0 min on 16 vCPUs (Intel Xeon).", "r²SCAN+SOC single point with band energies (12 atoms, 54 k-points, bands at 11 k-points): 17 min on 4 vCPUs (Intel Xeon).", "Together these used 4.2 vCPU-hours."]}}